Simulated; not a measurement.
{"fragment": "PF3", "formula": "PF3", "face": "NiSi(010)", "about": "Part of a network of reactions for the thermal atomic layer deposition of NiSi on itself. The slab was cut from the crystal at rev-vdW-DF2's lattice (a = 5.156, b = 3.364, c = 5.600 Å), and is 6.7 Å thick, with its lowest 40% of atoms held and Ni and Si outermost. In rev-vdW-DF2 its surface energy is 16% above that of the lowest face that was tried, (111), at chemical potentials midway between those of the film's equilibria with its two neighbouring solids. In rev-vdW-DF2's tests of this slab with Cl, CO and an adatom, a finer k-mesh than the energies' moved an energy of adsorption by up to 0.01 eV (0.9%), a wider cell (where the site was the same) by 0.05 eV (3.9%), and more held layers by 0.03 eV (2.3%), where the percentages are of those energies' mean size. Large adsorbates in the wide cell also shift the top atoms sideways, by up to 0.5 Å, which those tests don't cover. ", "method": "Plane-wave PAW DFT. rev-vdW-DF2 made the structures and vibrations, from starts that learned potentials proposed, and r²SCAN+rVV10, optB88-vdW and RPBE are single points on those structures. optB88-vdW is close kin to rev-vdW-DF2, so their agreement shows little, and RPBE has no dispersion, so it binds large fragments too weakly. A star marks what is adsorbed. Each fragment is alone in its cell on a clean face, where a film that grows is crowded and rough. Energies are electronic, with no zero-point energy unless they say so. The slab is Ni40Si40, with its lowest 32 atoms held, in a cell of 1.16 nm² by 22.5 Å, with a dipole correction. Its k-mesh is 2×2 shifted for structures and 3×3 shifted for energies, which are extrapolated from a Gaussian smearing of 0.2 eV. Each energy had a search for lower electronic states. rev-vdW-DF2's also tested for a magnet, and the other methods have spin only where it found one. Free molecules and solids were relaxed in rev-vdW-DF2 too, in cells and meshes of their own, and each method has one cutoff for them and the slab. Atoms count as bonded within 1.22 times the sum of their covalent radii plus 0.1 Å, and hollows of different stacking aren't told apart. Wavenumbers are with the slab held still, so by the reduced mass the stretch of a bond to one of its atoms is too low, by up to about half where that atom is much the lighter.", "search": "The learned potential PET-MAD relaxed 112 starts, which were made by docking it at random sites. It then tried 64 changes to the lowest. Another learned potential relaxed 144 more starts. DFT relaxed 5 of the proposed structures.", "known_errors": ["Against 9 binding energies of H, O and small molecules on Ru, Rh and Ir, derived from measurements, the mean absolute error was 0.33 eV (29% of the mean size) in rev-vdW-DF2, 0.49 (43%) in r²SCAN+rVV10, 0.33 (29%) in optB88-vdW and 0.29 (25%) in RPBE. In rev-vdW-DF2, all of them were too strong. RPBE's error is mostly that of NH₃ and two alkanes, which it binds too weakly or not at all. In rev-vdW-DF2, 7 differences between them of over 0.2 eV (0.61 on average) were 25% off, and 100% had the right sign. So rev-vdW-DF2 missed our pass mark (0.2 eV and 25%, with differences under 50% off and 85% right in sign). Trends between faces are barely tested. No measured case had a halogen, a precursor or a large ligand, or was on Mo or a compound.", "A random 75 early fragments were searched again, about three times as hard and from another seed. In rev-vdW-DF2 that found a state over 0.1 eV lower (3% of a mean formation energy) in 6 of them, by at most 0.8 eV. The larger ones among them had had about 50 to 65 starts on PET-MAD, where later ones have 112."], "first_starts_that_became_something_else_on_PET-MAD": {"PF2* + F*": 37, "PF* + 2 F*": 7}, "adsorption_energy_eV": {"reaction": "PF3(g) → PF3*", "rev-vdW-DF2": -1.04, "r²SCAN+rVV10": -1.32, "optB88-vdW": -1.04, "RPBE": -0.49, "range": "0.83 eV, 85% of their mean size (0.28 eV without RPBE)", "signs": "agree"}, "formation_energy_eV": {"reaction": "3 HF(g) + PH3(g) → PF3* + 3 H2(g)", "rev-vdW-DF2": -2.44, "r²SCAN+rVV10": -2.72, "optB88-vdW": -2.58, "RPBE": -1.51, "range": "1.21 eV, 52% of their mean size (0.28 eV without RPBE)", "signs": "agree"}, "desorption": {"about": "Whole, by detailed balance with an ideal gas, assuming that every collision sticks with no barrier, on 15 sites a nm². It may react sooner. The adsorbate's atoms vibrate harmonically on a rigid slab, with imaginary modes and those under 50 cm⁻¹ raised to that, which understates the entropy of what is loosely bound.", "°C": [200, 300, 400], "rev-vdW-DF2_zero_point_change_on_adsorbing_eV": 0.05, "free_energy_of_adsorption_at_10_Pa_eV": {"rev-vdW-DF2": [0.21, 0.46, 0.7], "r²SCAN+rVV10": [-0.07, 0.18, 0.42], "optB88-vdW": [0.22, 0.46, 0.71], "RPBE": [0.76, 1.01, 1.25]}, "log10_rate_constant_per_s": {"rev-vdW-DF2": [6.2, 7.9, 9.1], "r²SCAN+rVV10": [3.2, 5.5, 7.0], "optB88-vdW": [6.3, 8.0, 9.1], "RPBE": [12.1, 12.8, 13.2], "range": [8.9, 7.3, 6.2], "range_without_RPBE": [3.1, 2.5, 2.1]}}, "in_rev-vdW-DF2": {"bonded": "P to 1 Ni", "bonds_to_the_slab_Å": {"P2–Ni(s)": [2.12]}, "own_bonds_Å": {"F1–P2": 1.58, "P2–F3": 1.59, "P2–F4": 1.58}, "bader_charge_e": -0.07, "bader_charges_e": {"F1": -0.8, "P2": 2.33, "F3": -0.81, "F4": -0.8}, "work_function_eV": {"clean": 5.01, "with_it": 5.13}, "d_band_centre_of_the_bonded_atoms_when_clean_eV": -1.77, "largest_move_of_a_slab_atom_Å": 0.26, "wavenumbers_cm-1": "22 38 47 166 169 180 338 345 476 795 815 816", "poses_and_their_eV_above_it_on_the_structures_mesh": [["P to 1 Ni", 0.0], ["P to 2 Si; F to 1 Ni", 0.42]], "structure_Å": "F1 0.00 0.00 3.22; P2 -0.23 1.21 2.23; F3 -1.65 1.67 2.78; F4 0.65 2.28 3.02; Ni(s) 0.12 0.90 0.17"}, "run_times": ["a search for a fragment's poses with the learned potential PET-MAD (84 atoms): 938 s on 16 vCPUs (Intel Xeon).", "relaxations with a learned potential, and not DFT (84 atoms): 24 s on one shared H100.", "rev-vdW-DF2 relaxation of a slab, 6 runs (80 to 84 atoms): 40 to 256 s each on 16 vCPUs (Intel Xeon).", "rev-vdW-DF2 single point on a slab, with a search for lower electronic states, 3 runs (80 to 84 atoms): 25 to 824 s each on 16 vCPUs (AMD EPYC, Intel Xeon).", "r²SCAN+rVV10 single point on a slab, with a search for lower electronic states, 2 runs (80 to 84 atoms): 243 to 301 s each on 16 vCPUs (Intel Xeon).", "optB88-vdW single point on a slab, with a search for lower electronic states, 2 runs (80 to 84 atoms): 48 to 82 s each on 16 vCPUs (Intel Xeon).", "RPBE single point on a slab, with a search for lower electronic states, 2 runs (80 to 84 atoms): 28 to 83 s each on 16 vCPUs (AMD EPYC).", "rev-vdW-DF2 force constants of an adsorbate by finite differences in the DFT code (84 atoms): 857 s on 16 vCPUs (Intel Xeon)."]}